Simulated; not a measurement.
{"formula": "UO2I", "space_group": "Cmcm", "property": "altermagnetism and spin splitting", "method": {"name": "r²SCAN+rVV10", "program": "dft", "known_error": "Its classing of a given order agreed with a second analysis for all 137 antiferromagnets in our tests, so it is as sure as the calculated order and structure."}, "notes": ["These values belong to the calculated collinear order, which may well not be the real one, and another order would have others.", "In the calculated order, spins are opposed in half of the U–U pairs at 3.68 Å and in all at 4.07 Å. The real crystal's pattern can be another.", "The values leave out spin–orbit coupling.", "The remaining notes are on the crystal's structure and ground state.", "A partly filled 5f shell has several states in r²SCAN, and a calculation can end in one that is up to 0.1 eV per atom above the lowest, with another gap and another ranking of the magnetic orders.", "The moments on uranium are the spins alone, without the orbital moment, which opposes the spin and is usually as large or larger. The real moments on uranium, and their order, may be quite different, or they may vanish.", "r²SCAN puts the filled 5f levels of uranium too high and the empty ones too low, so the real gap may be much wider than r²SCAN's, as it was by 1.5 to 2 eV in our tests of three dioxides.", "With spin–orbit coupling a gap in r²SCAN+rVV10 is usually too narrow, so it needn't be nearer the real one than the gap without.", "r²SCAN+rVV10 can choose the wrong magnetic order, or give one to a crystal that really has none."], "caution": "The crystal's structure or ground state is in some doubt; see the notes after the results.", "values": {"is_altermagnet": false, "largest_spin_moment_within_a_sphere_μB": 0.87}, "structure": {"cell": {"a": 4.123, "b": 21.854, "c": 4.074}, "sites": [["U", "4c", 0, 0.0701, 0.25], ["O", "4c", 0, 0.5701, 0.25], ["O", "4c", 0, 0.9665, 0.25], ["I", "4c", 0, 0.8188, 0.25]], "relaxed_in": "r²SCAN+rVV10", "starting_structure": "a guess, made by putting other elements into another crystal's structure, and relaxing or resizing it with learned potentials"}, "ground_state": {"method": "r²SCAN+rVV10", "program": "dft", "energy_above_hull_meV_per_atom": 0, "magnetic_order": "antiferromagnetic"}, "notes_on_the_results": {"notes": ["It isn't an altermagnet, since a translation takes one spin's atoms to the other's, which makes the two spins' bands the same at every k-point. None of the orders that were searched is one.", "The remaining notes are on the crystal's structure and ground state.", "In its magnetic order, a distortion shifts atoms by up to 0.05 Å, which is averaged out in the structure that is given."]}}